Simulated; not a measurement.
{"formula": "Pt5Ge", "space_group": "C2/m", "property": "optical response and colour of a metal", "method": {"name": "r²SCAN", "program": "dft", "known_error": "In our tests on 21 metals, its reflectance near 633 nm missed the measured one by 4 percentage points in the median, but by 19 to 28 in copper, TiN and AuAl₂, and in an earlier test by 38 in VN."}, "notes": ["The spectrum is that of independent particles, without local fields or spin–orbit coupling. The free electrons' damping isn't calculated, but taken as 0.1 eV. The transitions between bands are smeared by 0.1 eV, and their lifetimes, which would smooth peaks and dips, are left out.", "A reflectance is a flat surface's at normal incidence, and the colour is that of its mirror reflection in daylight. They and ε are means over polarisations. The film is free-standing and has that mean ε, and the sunlight is AM1.5G. The sphere is far smaller than the wavelength, and a value for a range is a mean over photon energy.", "The lowest plasmon is taken as the first energy at which ε₁ rises through zero with an ε₂ under 2, or under 5 if that zero is sharp."], "values": {"unscreened_plasma_energy_of_free_electrons_eV": 4.82, "least_unscreened_plasma_energy_over_polarisations_eV": 3.71, "polarisation_of_plasmon_and_onset": "in the direction in which the crystal conducts best", "lowest_plasmon_eV": null, "interband_onset_eV": null, "reflectance_percent": {"450 nm": 58, "550 nm": 65, "633 nm": 67, "650 nm": 67}, "permittivity_at_633_nm": {"ε1": -11, "ε2": 28}, "interband_ε2": {"0.5 eV": 89, "0.75 eV": 61, "1 eV": 55, "1.25 eV": 49, "1.5 eV": 39, "2 eV": 27, "3 eV": 14, "5 eV": 8.2}, "plasmonic_quality_−ε1/ε2_at_633_nm": 0.39, "colour_CIELAB": {"L*": 85, "a*": -1, "b*": 6, "C*": 6}, "sunlight_absorbed_by_an_opaque_piece_percent": 33, "daylight_through_a_10_nm_film_percent": 18, "width_of_hyperbolic_range_eV": 0.0, "absorption_of_a_small_sphere_in_water_um2_per_um3": {"400 to 700 nm": 14, "700 to 1350 nm": 3.2}, "mean_interband_ε2_from_800_to_2500_nm": 56}, "structure": {"cell": {"a": 4.386, "b": 9.755, "c": 4.431, "beta": 103.19}, "sites": [["Pt", "2a", 0, 0, 0], ["Pt", "4g", 0, 0.3352, 0], ["Pt", "4h", 0, 0.1563, 0.5], ["Ge", "2d", 0, 0.5, 0.5]], "relaxed_in": "r²SCAN", "starting_structure": "a calculated one from the Alexandria database"}, "ground_state": {"method": "r²SCAN", "program": "dft", "energy_above_hull_meV_per_atom": 81, "magnetic_order": "none"}, "notes_on_the_results": {"notes": ["The free electrons' plasma energy is 4.82 eV (5.9 at 6° from a, 4.6 along b and 3.7 nearly perpendicular to the ab plane). The plasmon is given for light polarised in the direction in which the crystal conducts best. That polarisation's ε₁ first rises through zero at 12.80 eV, but with an ε₂ of 2.2 that is too damped to count as a plasmon. With such a loss a zero counts only if its width is under a fifth of its energy, and this one's width is 5.76 eV. That polarisation has no plasmon up to 24 eV.", "For light polarised in the direction in which the crystal conducts best, the ε₂ of the transitions between bands is already over 1 at 0.3 eV, the lowest energy that is looked at, so no onset is given.", "At 633 nm, depending on the polarisation, the reflectance runs from 65 to 70%, a contrast of 5 points.", "The absorption of a small sphere of it in water has no strong, clear peak between 0.5 and 5 eV, but rises to 61 μm² per μm³ by 5 eV. The sphere's plasmon needs ε₁ near −3.5 and a small ε₂.", "From 0.69 eV to 1.34 eV, ε₁ is negative for one polarisation and positive for another, and that is the widest of several such stretches. But to count as hyperbolic it has to be larger in size than ε₂ in both, and no such range is 0.05 eV wide. Within that stretch it comes nearest at 0.84 eV, where ε is −40 + 56i perpendicular to the bc plane and 8.6 + 64i along c.", "The remaining notes are on the crystal's structure and ground state.", "Another structure of this formula, one built by analogy with a form of Pd₅Ge, in space group C2/m too but with its atoms arranged differently, lies 64 meV per atom below the crystal."]}, "run_times": {"this_property": ["r²SCAN single point with independent-particle optics (6 atoms, 720 k-points, 107 bands, k·p interpolation between the k-points): 93 s on 4 vCPUs (AMD EPYC)."]}}